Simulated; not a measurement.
{"formula": "CuPdTeO6", "space_group": "C2/c", "property": "band gap and magnetic moments under pressure", "method": {"name": "r²SCAN, from cells of slightly less and more volume with the shape and atoms relaxed, at 0 K", "program": "dft", "known_error": "In our tests of r²SCAN on nine mostly stiff crystals without moments, the gap's dE/d ln V was on average 1.0 eV from the measured one and its dE/dP 7 meV per GPa, though a soft crystal's error per GPa can be many times that, and those tests say nothing of a magnet's slopes."}, "notes": ["The slopes leave out spin–orbit coupling, which can change them.", "The remaining notes are on the crystal's structure and ground state.", "r²SCAN binds monovalent Cu in oxides too weakly against divalent Cu and the metal, by about 0.1 eV for each Cu atom in our test against measurement. So it makes Cu₂O unstable against CuO and Cu, though the real one is stable.", "r²SCAN can choose the wrong magnetic order, or give one to a crystal that really has none."], "caution": "Some of these results are doubtful; see the notes after them.", "values": {"gap_slope_with_pressure_meV_per_GPa": null, "gap_slope_with_log_volume_eV": null, "least_direct_gap_slope_with_log_volume_eV": null, "log_moment_slope_with_log_volume": 0.05, "hydrostatic_bulk_modulus_GPa": 104}, "structure": {"cell": {"a": 5.23, "b": 8.584, "c": 9, "beta": 96.23}, "sites": [["Cu", "4a", 0, 0, 0], ["Pd", "4e", 0, 0.3267, 0.25], ["Te", "4e", 0, 0.6629, 0.25], ["O", "8f", 0.1288, 0.4984, 0.134], ["O", "8f", 0.1544, 0.1794, 0.6318], ["O", "8f", 0.1683, 0.1677, 0.1272]], "relaxed_in": "r²SCAN", "starting_structure": "a calculated one from the Alexandria database"}, "ground_state": {"method": "r²SCAN", "program": "dft", "energy_above_hull_meV_per_atom": 12, "band_gap_eV": 0.7, "band_gap_with_spin_orbit_eV": 0.7, "magnetic_order": "antiferromagnetic", "kind_of_order_is_decided_in_this_method": false}, "notes_on_the_results": {"notes": ["With 2% less and more volume (steps of 0.02 in ln V), and the shape and atoms relaxed, in the same magnetic order, the pressure changes by +2.30 and −1.87 GPa, which is a bulk modulus of 104 GPa. Each 1% of volume changes a by 0.32%, b by 0.04% and c by 0.73%, and the angles too.", "The r²SCAN gap changes by −83 meV when squeezed and by 0 meV when stretched. Those make no single slope. The squeezed side alone gives a dE/d ln V of 4.13 eV and the stretched side 0.00, and neither counts as a result.", "The least direct gap changes by −75 meV when squeezed and by +44 meV when stretched. Those make no single slope. The squeezed side alone gives a dE/d ln V of 3.77 eV and the stretched side 2.19, and neither counts as a result.", "The integral of the spin density's size, which is 0.11 μB per atom, changes by −0.13% when squeezed and by +0.06% when stretched, so d ln m/d ln V is 0.05.", "The remaining notes are on the crystal's structure and ground state.", "The crystal's relaxation began in space group P-31c with 18 atoms in the primitive cell, and didn't keep that symmetry.", "Against the structure on which the magnetic orders were first compared, the lowest one's relaxation strains the crystal by up to 7.6% and shifts atoms by up to 0.14 Å.", "Without a U, the gap in r²SCAN of a compound with moments on an open d shell can be several times too narrow."]}, "run_times": {"this_property": ["r²SCAN relaxation in a fixed cell, 9 runs (36 atoms, 108 k-points, spin-polarised): from 1.8 min (4 steps) to 3.3 min (6 steps) on 16 vCPUs (AMD EPYC), summing to 22 min.", "r²SCAN single point, 3 runs (18 atoms, 196 k-points, spin-polarised): 23 to 26 s each on 16 vCPUs (AMD EPYC), summing to 73 s.", "r²SCAN single point with band energies, 3 runs (18 atoms, 196 k-points, spin-polarised): from 32 s (bands at 95 k-points) to 35 s (bands at 97 k-points) on 16 vCPUs (AMD EPYC), summing to 1.7 min.", "Together these used 6.6 vCPU-hours."]}}